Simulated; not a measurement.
{"formula": "La4RuIr", "space_group": "Cmmm", "property": "Mössbauer parameters", "of": {"nucleus": "193Ir"}, "method": {"name": "r²SCAN", "program": "dft", "known_error": "These runs use's own PAW data, which differ from the ground state's."}, "notes": ["Spin–orbit coupling is left out, which can move the gradients at and beside Ir. In our tests it moved some heavy elements' by next to nothing, and Bi's in Bi₂Se₃ by over half."], "structure": {"cell": {"a": 9.534, "b": 9.586, "c": 4.319}, "sites": [["La", "4g", 0.3005, 0, 0], ["La", "4j", 0, 0.1948, 0.5], ["Ru", "2a", 0, 0, 0], ["Ir", "2c", 0.5, 0, 0.5]], "relaxed_in": "r²SCAN", "starting_structure": "a calculated one from the Alexandria database"}, "values": {"sites": {"Ir": {"isomer_shift_mm_per_s": 3.64, "quadrupole_splitting_mm_per_s": 1.33, "Vzz_1e21_V_per_m2": 8.65, "asymmetry": 0.04, "Vzz_axis": "along c"}}}, "ground_state": {"method": "r²SCAN", "program": "dft", "energy_above_hull_meV_per_atom": 18, "magnetic_order": "none"}, "notes_on_the_results": {"notes": ["The parameters are for atoms at rest. Velocities are for the γ ray of 73 keV. The splitting has the sign of eQVzz, for the ground level's tabulated quadrupole moment Q of +751 mb (Stone, IAEA, INDC(NDS)-0833, 2021).", "By Löwdin's projections in the DFT code, Ir's d orbitals hold 8.12 electrons, and dxy + dx²−y² − (dxz + dyz)/2 − dz² is −0.02, with z along the axis of Vzz. These counts move charge from anions to cations, so they compare only between sites with like neighbours, and to about 0.03 electron. A positive imbalance makes Vzz more positive, but uneven p orbitals, which aren't counted, often outweigh it.", "The isomer shift is against Ir metal, from the density at the nucleus by a straight line that is fitted to the measured shifts of 7 sites. So few sites make the known error itself unsure, and five of them are complex ions, which we calculated in salts of our own choice."]}, "run_times": {"this_property": ["r²SCAN single point with electric field gradients (6 atoms, 1,872 k-points): 2.0 min on 4 vCPUs (Intel Xeon).", "r²SCAN single point with electric field gradients on a coarser k-mesh as a check (6 atoms, 1,000 k-points): 71 s on 4 vCPUs (Intel Xeon).", "r²SCAN single point (6 atoms, 448 k-points): 27 s on 4 vCPUs (AMD EPYC).", "Together these used 15 vCPU-minutes."]}}